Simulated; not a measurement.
{"formula": "As2Se3", "space_group": "R-3m", "property": "band gap under pressure", "method": {"name": "r²SCAN+rVV10, from cells of slightly less and more volume with the shape and atoms relaxed, at 0 K", "program": "dft", "known_error": "In our tests of r²SCAN on nine mostly stiff crystals without moments, the gap's dE/d ln V was on average 1.0 eV from the measured one and its dE/dP 7 meV per GPa, though a soft crystal's error per GPa can be many times that."}, "notes": ["Its molecules, chains or layers are only weakly bound to one another, so the modulus, and any slope per GPa, is rough."], "caution": "The crystal's structure or ground state is in some doubt; see the notes after the results.", "values": {"gap_slope_with_pressure_meV_per_GPa": null, "gap_slope_with_log_volume_eV": null, "least_direct_gap_slope_with_log_volume_eV": 4.67, "hydrostatic_bulk_modulus_GPa": 34.4}, "measured": ["Measured on As2Se3 (amorphous): bulk modulus 14 GPa.", "Measured on As2Se3 (amorphous): bulk modulus 14 GPa (adiabatic).", "Measured on As2Se3 (amorphous): bulk modulus 14.038 GPa (298 K, isothermal, ultrasonic interferometry)."], "structure": {"cell": {"a": 3.772, "c": 28.113}, "sites": [["As", "6c", 0, 0, 0.3956], ["Se", "3a", 0, 0, 0], ["Se", "6c", 0, 0, 0.2193]], "relaxed_in": "r²SCAN+rVV10", "starting_structure": "a calculated one from the Open Quantum Materials Database"}, "ground_state": {"method": "r²SCAN+rVV10", "program": "dft", "energy_above_hull_meV_per_atom": 36, "band_gap_eV": 0.57, "magnetic_order": "none"}, "notes_on_the_results": {"notes": ["With 2% less and more volume (steps of 0.02 in ln V), and the shape and atoms relaxed, the pressure changes by +0.77 and −0.61 GPa, which is a bulk modulus of 34.4 GPa. Each 1% of volume changes a by 0.13% and c by 0.74%.", "The r²SCAN+rVV10 gap changes by −93 meV when squeezed and by +27 meV when stretched. Those make no single slope, as the top of the valence bands moves to another k-point when squeezed. The squeezed side alone gives a dE/d ln V of 4.67 eV and the stretched side 1.33, and neither counts as a result.", "The least direct gap changes by −96 meV when squeezed and by +91 meV when stretched, so its dE/d ln V is 4.67 eV and its dE/dP is −136.0 meV per GPa.", "The remaining notes are on the crystal's structure and ground state.", "The crystal lies 36 meV per atom above another structure of this formula, a measured one (COD 9011471) in space group P2_1/c.", "At its size, the gap in r²SCAN+rVV10 is typically 20 to 40% too narrow, by our tests, and can be under half the real one."]}, "run_times": {"this_property": ["r²SCAN+rVV10 relaxation in a fixed cell, 5 runs (5 atoms, 432 k-points): from 6 s (1 step) to 8 s (4 steps) on 16 vCPUs (AMD EPYC), summing to 33 s.", "r²SCAN+rVV10 single point with band energies, 3 runs (5 atoms, 242 k-points): from 9 s (bands at 40 k-points) to 10 s (bands at 41 k-points) on 4 vCPUs (AMD EPYC), summing to 29 s.", "Together these used 11 vCPU-minutes."]}}